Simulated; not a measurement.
{"formula": "Y5Ir3", "space_group": "P4/ncc", "property": "Bader charges", "method": {"name": "r²SCAN, with Bader's analysis of the density", "program": "our DFT code", "known_error": "In our tests on over 100 crystals, our DFT code's and VASP's mean charges of an element differed by 0.01 e in the median, and by about 0.3 e at most, in perchlorates, where our DFT code's match a calculation with all the electrons."}, "notes": ["Sites are numbered by element in the order of the structure's list, and are given only where an element's atoms differ by 0.05 e or more.", "A Bader charge is not an oxidation state: in a salt it's usually smaller, and in an alloy it also counts how the atoms share the space.", "Our own script averages the atoms' charges, and gives any maximum of the density on a bond between two like atoms of a non-metal or metalloid to those atoms.", "Electrons between the atoms, as in an electride, count as an atom's unless the density has a maximum there.", "The values leave out spin–orbit coupling."], "caution": "The crystal's structure or ground state is in some doubt; see the notes after the results.", "values": {"mean_charges_e": {"Y": 1.55, "Ir": -2.58}, "charges_of_unlike_sites_e": {"Y1": 1.38, "Y2": 1.59, "Ir1": -2.16, "Ir2": -2.78}, "mean_basin_volumes_Å3": {"Y": 16.6, "Ir": 35.3}}, "structure": {"origin_choice": 2, "cell": {"a": 10.877, "c": 6.393}, "sites": [["Y", "4b", 0.75, 0.25, 0], ["Y", "16g", 0.0421, 0.1613, 0.1141], ["Ir", "4c", 0.25, 0.25, 0.3665], ["Ir", "8f", 0.0968, 0.9032, 0.25]], "relaxed_in": "r²SCAN", "starting_structure": "a calculated one from the Materials Project"}, "ground_state": {"method": "r²SCAN", "program": "our DFT code", "energy_above_hull_meV_per_atom": 0, "magnetic_order": "none"}, "notes_on_the_results": {"notes": ["The remaining notes are on the crystal's structure and ground state.", "Learned potentials relaxed some other structures of this formula and put them higher, and DFT didn't calculate them, so one may still be lower."]}, "run_times": {"this_property": ["Our DFT code, r²SCAN single point with Bader charges (32 atoms, 128 k-points): 41 s on 16 vCPUs (AMD EPYC)."]}}